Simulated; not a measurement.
{"material": "amorphous Al₀.₈Ca₀.₂O₀.₈₅N₀.₃₇ on 4H-SiC", "family": "amorphous insulators on GaN and silicon carbide", "design": {"channel": "4H-SiC", "host": "Al", "guest": "Ca", "share": 0.2, "nitrogen": 0.3}, "what": "one periodic stack of amorphous Al₀.₈Ca₀.₂O₀.₈₅N₀.₃₇ and 4H-SiC(0001), with two interfaces", "formula": "Al43Ca11C120H24N23O53Si120", "method": "Quenched from the melt with the learned potential PET-MAD, and partly relaxed in r²SCAN with the channel's inner planes held. The barriers use this stack's line-up, HSE06 edges for the channel, and dielectric-dependent PBE0 edges for the vibrating glass. The channel is two mirrored halves, whose backs are capped with hydrogen and face each other across a gap.", "check_against_measurements": {"summary": "Barriers for holes were compared with 18 photoemission values from three groups, mostly of simple oxides on GaN. A change of insulator within one group's values was 0.63 eV off, against 1.03 eV for predicting no change, but among the metal oxides alone it was hardly better than predicting no change. Barriers for electrons failed the same check (1.6 eV off, no better than no change), and oxynitrides, the interface's own dipole and the other properties are unchecked.", "properties": {"barrier for holes": {"bar": "missed, with an error in a change of 0.63 eV, where 0.5 was allowed and predicting no change gives 1.03", "least_change_taken_as_resolved": "0.65 eV"}}, "failed": {"barrier for electrons": "an error in a change of 1.63 eV, against a bar of 0.50 and 1.60 for predicting no change"}}, "known_limit": "Against 12 measured cases on GaN and SiC, ten of this method's conduction edges were within about 0.8 eV, as often high as low. MgO's was about 3 eV too low, and that of an oxide of Al and Ti 1.5 eV too high. So a change in the barrier for electrons between insulators was no better than predicting none.", "caveats": ["By our own rule, a cell is partly crystallised if its cations' strongest Bragg peak is over half a perfect crystal's. Glassy ones have 0.15 to 0.4 of it, and some lie between.", "The hybrid's gaps of these glasses can miss those of real films by about 2 eV either way. Silica's is 9.9 eV against a measured 8.9 (Afanas'ev and Stesmans, 2000), and MgO's barriers on GaN are 2.3 eV for holes and 0.1 for electrons, against a measured 1.2 and 2.8 (Supardan and colleagues, 2019)."], "against_photoemission": "This very pair wasn't compared. In the check's Al₂O₃ on 4H-SiC, the insulator's conduction edge over the channel's valence edge is 0.82 eV below one group's measured value, and the barrier for holes is 0.71 eV above one group's measured value. Nitrogen moves the valence edge, and this design may miss by another amount.", "quench_ps": 13.8, "partly_crystallised": false, "strongest_bragg_peak_of_the_cations": 0.292, "barriers_ev": {"electrons": 1.376, "holes": 0.491}, "r2scan_gap_at_one_k_point_ev": 0.537, "largest_force_left_ev_angstrom": 0.135, "structure_from_learned_potential": {"lattice_angstrom": [[9.228, 5.328, 0.0], [-9.228, 5.328, 0.0], [0.0, 0.0, 46.063]], "sites_fractional": [["Si", 0.0018, 0.4992, 0.5954], ["Si", 0.1679, 0.8322, 0.5981], ["Si", 0.0043, 0.9996, 0.5964], ["Si", 0.168, 0.3338, 0.5946], ["Si", 0.3325, 0.6612, 0.5947], ["Si", 0.335, 0.163, 0.5936], ["Si", 0.4986, 0.497, 0.5931], ["Si", 0.6664, 0.8297, 0.5967], ["Si", 0.5013, 0.9965, 0.5935], ["Si", 0.6689, 0.3349, 0.5939], ["Si", 0.837, 0.6676, 0.5948], ["Si", 0.8406, 0.1694, 0.5966], ["C", 0.168, 0.6659, 0.5825], ["C", 0.3339, 0.9967, 0.5813], ["C", 0.1683, 0.1666, 0.5819], ["C", 0.3329, 0.4977, 0.5806], ["C", 0.5003, 0.8291, 0.5813], ["C", 0.5006, 0.331, 0.5805], ["C", 0.6673, 0.665, 0.5815], ["C", 0.8354, 0.999, 0.5832], ["C", 0.6707, 0.1666, 0.5825], ["C", 0.8365, 0.4998, 0.5811], ["C", 0.0037, 0.8346, 0.5819], ["C", 0.0027, 0.3338, 0.5813], ["Si", 0.1666, 0.6668, 0.5408], ["Si", 0.3327, 0.9987, 0.5403], ["Si", 0.1664, 0.1663, 0.5404], ["Si", 0.3329, 0.4998, 0.5397], ["Si", 0.5, 0.8322, 0.5403], ["Si", 0.5002, 0.3329, 0.5397], ["Si", 0.667, 0.667, 0.5404], ["Si", 0.8337, 0.9996, 0.5411], ["Si", 0.6678, 0.1668, 0.5406], ["Si", 0.8341, 0.5002, 0.5402], ["Si", 0.0011, 0.8339, 0.5408], ["Si", 0.0002, 0.3334, 0.5403], ["C", 0.1667, 0.5, 0.5267], ["C", 0.3333, 0.8333, 0.5267], ["C", 0.1667, 1.0, 0.5267], ["C", 0.3333, 0.3333, 0.5267], ["C", 0.5, 0.6667, 0.5267], ["C", 0.5, 0.1667, 0.5267], ["C", 0.6667, 0.5, 0.5267], ["C", 0.8333, 0.8333, 0.5267], ["C", 0.6667, 1.0, 0.5267], ["C", 0.8333, 0.3333, 0.5267], ["C", 0.0, 0.6667, 0.5267], ["C", 0.0, 0.1667, 0.5267], ["Si", 0.1667, 0.5, 0.4856], ["Si", 0.3333, 0.8333, 0.4856], ["Si", 0.1667, 1.0, 0.4856], ["Si", 0.3333, 0.3333, 0.4856], ["Si", 0.5, 0.6667, 0.4856], ["Si", 0.5, 0.1667, 0.4856], ["Si", 0.6667, 0.5, 0.4856], ["Si", 0.8333, 0.8333, 0.4856], ["Si", 0.6667, 1.0, 0.4856], ["Si", 0.8333, 0.3333, 0.4856], ["Si", 0.0, 0.6667, 0.4856], ["Si", 0.0, 0.1667, 0.4856], ["C", 0.1667, 0.6667, 0.4719], ["C", 0.3333, 0.0, 0.4719], ["C", 0.1667, 0.1667, 0.4719], ["C", 0.3333, 0.5, 0.4719], ["C", 0.5, 0.8333, 0.4719], ["C", 0.5, 0.3333, 0.4719], ["C", 0.6667, 0.6667, 0.4719], ["C", 0.8333, 0.0, 0.4719], ["C", 0.6667, 0.1667, 0.4719], ["C", 0.8333, 0.5, 0.4719], ["C", 0.0, 0.8333, 0.4719], ["C", 0.0, 0.3333, 0.4719], ["Si", 0.1667, 0.6667, 0.4309], ["Si", 0.3333, 0.0, 0.4309], ["Si", 0.1667, 0.1667, 0.4309], ["Si", 0.3333, 0.5, 0.4309], ["Si", 0.5, 0.8333, 0.4309], ["Si", 0.5, 0.3333, 0.4309], ["Si", 0.6667, 0.6667, 0.4309], ["Si", 0.8333, 0.0, 0.4309], ["Si", 0.6667, 0.1667, 0.4309], ["Si", 0.8333, 0.5, 0.4309], ["Si", 0.0, 0.8333, 0.4309], ["Si", 0.0, 0.3333, 0.4309], ["C", 1.0, 0.5, 0.4174], ["C", 0.1667, 0.8333, 0.4174], ["C", 0.0, 0.0, 0.4174], ["C", 0.1667, 0.3333, 0.4174], ["C", 0.3333, 0.6667, 0.4174], ["C", 0.3333, 0.1667, 0.4174], ["C", 0.5, 0.5, 0.4174], ["C", 0.6667, 0.8333, 0.4174], ["C", 0.5, 1.0, 0.4174], ["C", 0.6667, 0.3333, 0.4174], ["C", 0.8333, 0.6667, 0.4174], ["C", 0.8333, 0.1667, 0.4174], ["Si", 1.0, 0.5, 0.3763], ["Si", 0.1667, 0.8333, 0.3763], ["Si", 0.0, 0.0, 0.3763], ["Si", 0.1667, 0.3333, 0.3763], ["Si", 0.3333, 0.6667, 0.3763], ["Si", 0.3333, 0.1667, 0.3763], ["Si", 0.5, 0.5, 0.3763], ["Si", 0.6667, 0.8333, 0.3763], ["Si", 0.5, 1.0, 0.3763], ["Si", 0.6667, 0.3333, 0.3763], ["Si", 0.8333, 0.6667, 0.3763], ["Si", 0.8333, 0.1667, 0.3763], ["C", 0.1667, 0.6667, 0.3626], ["C", 0.3333, 0.0, 0.3626], ["C", 0.1667, 0.1667, 0.3626], ["C", 0.3333, 0.5, 0.3626], ["C", 0.5, 0.8333, 0.3626], ["C", 0.5, 0.3333, 0.3626], ["C", 0.6667, 0.6667, 0.3626], ["C", 0.8333, 0.0, 0.3626], ["C", 0.6667, 0.1667, 0.3626], ["C", 0.8333, 0.5, 0.3626], ["C", 0.0, 0.8333, 0.3626], ["C", 0.0, 0.3333, 0.3626], ["H", 0.1667, 0.6667, 0.3394], ["H", 0.3333, 0.0, 0.3394], ["H", 0.1667, 0.1667, 0.3394], ["H", 0.3333, 0.5, 0.3394], ["H", 0.5, 0.8333, 0.3394], ["H", 0.5, 0.3333, 0.3394], ["H", 0.6667, 0.6667, 0.3394], ["H", 0.8333, 0.0, 0.3394], ["H", 0.6667, 0.1667, 0.3394], ["H", 0.8333, 0.5, 0.3394], ["H", 0.0, 0.8333, 0.3394], ["H", 0.0, 0.3333, 0.3394], ["Si", 0.0007, 0.5061, 0.999], ["Si", 0.1633, 0.8342, 0.9995], ["Si", 0.001, 0.0034, 0.9996], ["Si", 0.1694, 0.3373, 0.9995], ["Si", 0.3318, 0.669, 0.9997], ["Si", 0.3294, 0.1687, 0.0007], ["Si", 0.5037, 0.5044, 0.9987], ["Si", 0.6607, 0.8327, 0.9992], ["Si", 0.4941, 0.9992, 0.9987], ["Si", 0.6638, 0.3406, 0.9986], ["Si", 0.8368, 0.676, 0.0018], ["Si", 0.8327, 0.1686, 0.0068], ["C", 0.1645, 0.6685, 0.0138], ["C", 0.3304, 0.0014, 0.0136], ["C", 0.165, 0.1701, 0.0144], ["C", 0.3359, 0.5025, 0.0131], ["C", 0.4988, 0.8372, 0.0138], ["C", 0.4989, 0.3357, 0.0134], ["C", 0.6673, 0.6698, 0.0139], ["C", 0.8307, 0.0003, 0.013], ["C", 0.665, 0.1708, 0.0113], ["C", 0.8323, 0.5029, 0.0125], ["C", 0.001, 0.838, 0.0145], ["C", 0.0002, 0.3376, 0.0126], ["Si", 0.1664, 0.6674, 0.0545], ["Si", 0.3322, 0.9994, 0.0545], ["Si", 0.1669, 0.1672, 0.0548], ["Si", 0.3345, 0.5002, 0.0542], ["Si", 0.4991, 0.8336, 0.0544], ["Si", 0.4997, 0.3343, 0.0545], ["Si", 0.666, 0.6668, 0.0547], ["Si", 0.8328, 0.9992, 0.0551], ["Si", 0.6655, 0.1672, 0.0548], ["Si", 0.833, 0.5007, 0.0544], ["Si", 0.0008, 0.8343, 0.055], ["Si", 0.0011, 0.3349, 0.0551], ["C", 0.1667, 0.5, 0.0682], ["C", 0.3333, 0.8333, 0.0682], ["C", 0.1667, 1.0, 0.0682], ["C", 0.3333, 0.3333, 0.0682], ["C", 0.5, 0.6667, 0.0682], ["C", 0.5, 0.1667, 0.0682], ["C", 0.6667, 0.5, 0.0682], ["C", 0.8333, 0.8333, 0.0682], ["C", 0.6667, 1.0, 0.0682], ["C", 0.8333, 0.3333, 0.0682], ["C", 0.0, 0.6667, 0.0682], ["C", 0.0, 0.1667, 0.0682], ["Si", 0.1667, 0.5, 0.1093], ["Si", 0.3333, 0.8333, 0.1093], ["Si", 0.1667, 1.0, 0.1093], ["Si", 0.3333, 0.3333, 0.1093], ["Si", 0.5, 0.6667, 0.1093], ["Si", 0.5, 0.1667, 0.1093], ["Si", 0.6667, 0.5, 0.1093], ["Si", 0.8333, 0.8333, 0.1093], ["Si", 0.6667, 1.0, 0.1093], ["Si", 0.8333, 0.3333, 0.1093], ["Si", 0.0, 0.6667, 0.1093], ["Si", 0.0, 0.1667, 0.1093], ["C", 0.1667, 0.6667, 0.123], ["C", 0.3333, 0.0, 0.123], ["C", 0.1667, 0.1667, 0.123], ["C", 0.3333, 0.5, 0.123], ["C", 0.5, 0.8333, 0.123], ["C", 0.5, 0.3333, 0.123], ["C", 0.6667, 0.6667, 0.123], ["C", 0.8333, 0.0, 0.123], ["C", 0.6667, 0.1667, 0.123], ["C", 0.8333, 0.5, 0.123], ["C", 0.0, 0.8333, 0.123], ["C", 0.0, 0.3333, 0.123], ["Si", 0.1667, 0.6667, 0.164], ["Si", 0.3333, 0.0, 0.164], ["Si", 0.1667, 0.1667, 0.164], ["Si", 0.3333, 0.5, 0.164], ["Si", 0.5, 0.8333, 0.164], ["Si", 0.5, 0.3333, 0.164], ["Si", 0.6667, 0.6667, 0.164], ["Si", 0.8333, 0.0, 0.164], ["Si", 0.6667, 0.1667, 0.164], ["Si", 0.8333, 0.5, 0.164], ["Si", 0.0, 0.8333, 0.164], ["Si", 0.0, 0.3333, 0.164], ["C", 1.0, 0.5, 0.1775], ["C", 0.1667, 0.8333, 0.1775], ["C", 0.0, 0.0, 0.1775], ["C", 0.1667, 0.3333, 0.1775], ["C", 0.3333, 0.6667, 0.1775], ["C", 0.3333, 0.1667, 0.1775], ["C", 0.5, 0.5, 0.1775], ["C", 0.6667, 0.8333, 0.1775], ["C", 0.5, 1.0, 0.1775], ["C", 0.6667, 0.3333, 0.1775], ["C", 0.8333, 0.6667, 0.1775], ["C", 0.8333, 0.1667, 0.1775], ["Si", 1.0, 0.5, 0.2186], ["Si", 0.1667, 0.8333, 0.2186], ["Si", 0.0, 0.0, 0.2186], ["Si", 0.1667, 0.3333, 0.2186], ["Si", 0.3333, 0.6667, 0.2186], ["Si", 0.3333, 0.1667, 0.2186], ["Si", 0.5, 0.5, 0.2186], ["Si", 0.6667, 0.8333, 0.2186], ["Si", 0.5, 1.0, 0.2186], ["Si", 0.6667, 0.3333, 0.2186], ["Si", 0.8333, 0.6667, 0.2186], ["Si", 0.8333, 0.1667, 0.2186], ["C", 0.1667, 0.6667, 0.2323], ["C", 0.3333, 0.0, 0.2323], ["C", 0.1667, 0.1667, 0.2323], ["C", 0.3333, 0.5, 0.2323], ["C", 0.5, 0.8333, 0.2323], ["C", 0.5, 0.3333, 0.2323], ["C", 0.6667, 0.6667, 0.2323], ["C", 0.8333, 0.0, 0.2323], ["C", 0.6667, 0.1667, 0.2323], ["C", 0.8333, 0.5, 0.2323], ["C", 0.0, 0.8333, 0.2323], ["C", 0.0, 0.3333, 0.2323], ["H", 0.1667, 0.6667, 0.2556], ["H", 0.3333, 0.0, 0.2556], ["H", 0.1667, 0.1667, 0.2556], ["H", 0.3333, 0.5, 0.2556], ["H", 0.5, 0.8333, 0.2556], ["H", 0.5, 0.3333, 0.2556], ["H", 0.6667, 0.6667, 0.2556], ["H", 0.8333, 0.0, 0.2556], ["H", 0.6667, 0.1667, 0.2556], ["H", 0.8333, 0.5, 0.2556], ["H", 0.0, 0.8333, 0.2556], ["H", 0.0, 0.3333, 0.2556], ["O", 0.8407, 0.8172, 0.6776], ["Ca", 0.893, 0.2128, 0.7232], ["Al", 0.9965, 0.8482, 0.9445], ["Al", 0.6273, 0.2401, 0.7541], ["Al", 0.2078, 0.317, 0.7048], ["O", 0.3934, 0.8603, 0.6743], ["Al", 0.8289, 0.5007, 0.6513], ["O", 0.4249, 0.4133, 0.7244], ["N", 0.0172, 0.8769, 0.7355], ["O", 0.4812, 0.01, 0.9639], ["O", 0.1481, 0.6378, 0.9099], ["N", 0.1264, 0.2275, 0.7452], ["Al", 0.9909, 0.0213, 0.7538], ["Al", 0.4998, 0.3359, 0.6501], ["O", 0.6733, 0.6544, 0.808], ["N", 0.7607, 0.5287, 0.9095], ["Ca", 0.2257, 0.8517, 0.8779], ["N", 0.0115, 0.8467, 0.8296], ["Al", 0.6916, 0.6765, 0.6528], ["N", 0.7261, 0.2505, 0.8897], ["Al", 0.1754, 0.668, 0.9472], ["O", 0.4885, 0.6379, 0.6768], ["O", 0.4626, 0.3036, 0.907], ["O", 0.3001, 0.0133, 0.9123], ["Al", 0.3264, 0.001, 0.9485], ["O", 0.8022, 0.283, 0.7671], ["Al", 0.3513, 0.987, 0.6523], ["O", 0.8451, 0.9878, 0.7282], ["O", 0.4799, 0.4794, 0.6292], ["O", 0.6807, 0.675, 0.7273], ["Al", 0.8637, 0.7701, 0.8008], ["N", 0.0272, 0.4087, 0.8545], ["Al", 0.981, 0.2215, 0.841], ["Al", 0.1498, 0.1692, 0.949], ["N", 0.3237, 0.1694, 0.9625], ["O", 0.1704, 0.3435, 0.6312], ["O", 0.2227, 0.7303, 0.8324], ["O", 0.5275, 0.302, 0.773], ["Al", 0.1588, 0.3328, 0.7826], ["O", 0.6642, 0.3515, 0.6298], ["O", 0.1393, 0.1654, 0.9109], ["Al", 0.07, 0.7399, 0.7496], ["O", 0.0403, 0.1932, 0.6798], ["N", 0.0961, 0.4621, 0.79], ["O", 0.4552, 0.024, 0.8146], ["N", 0.6506, 0.8158, 0.6341], ["Al", 0.4321, 0.8692, 0.833], ["Al", 0.1069, 0.0511, 0.8346], ["O", 0.5331, 0.8165, 0.8111], ["N", 0.651, 0.3201, 0.7181], ["O", 0.0099, 0.5165, 0.9635], ["O", 0.4768, 0.6671, 0.911], ["O", 0.0222, 0.0101, 0.6328], ["O", 0.9914, 0.4879, 0.6317], ["N", 0.3286, 0.6655, 0.9634], ["O", 0.161, 0.9899, 0.6774], ["O", 0.5196, 0.0455, 0.758], ["Al", 0.816, 0.3289, 0.8537], ["O", 0.3447, 0.5601, 0.8381], ["N", 0.8587, 0.3594, 0.6786], ["O", 0.8506, 0.6913, 0.9651], ["O", 0.3427, 0.1638, 0.63], ["Al", 0.9454, 0.0166, 0.8964], ["N", 0.5237, 0.5122, 0.9599], ["O", 0.9699, 0.5453, 0.7353], ["O", 0.8794, 0.931, 0.7843], ["Ca", 0.8199, 0.688, 0.8693], ["Al", 0.6687, 0.0647, 0.8813], ["Al", 0.843, 0.8273, 0.7166], ["Ca", 0.8157, 0.0098, 0.6651], ["O", 0.2674, 0.0944, 0.7854], ["O", 0.3297, 0.1333, 0.7271], ["Al", 0.5381, 0.6712, 0.8284], ["Ca", 0.4747, 0.8955, 0.7199], ["Al", 0.8392, 0.484, 0.7059], ["O", 0.3456, 0.3886, 0.7835], ["N", 0.6461, 0.4943, 0.6746], ["N", 0.1724, 0.841, 0.6353], ["N", 0.1581, 0.8308, 0.9609], ["O", 0.0819, 0.1984, 0.8124], ["N", 0.8403, 0.6679, 0.6317], ["N", 0.3297, 0.3069, 0.6747], ["O", 0.1624, 0.3248, 0.9644], ["O", 0.6935, 0.4045, 0.8502], ["O", 0.6264, 0.7064, 0.8618], ["Al", 0.3295, 0.242, 0.7606], ["O", 0.2166, 0.8237, 0.7775], ["Al", 0.1708, 0.5344, 0.8261], ["Al", 0.4602, 0.2759, 0.7044], ["O", 0.9914, 0.0819, 0.8602], ["Al", 0.713, 0.5525, 0.9446], ["Al", 0.1001, 0.7615, 0.8092], ["O", 0.6449, 0.8139, 0.9647], ["Al", 0.1651, 0.1464, 0.6574], ["N", 0.7586, 0.9756, 0.8985], ["Al", 0.6422, 0.3647, 0.889], ["Al", 0.9441, 0.4719, 0.7735], ["Al", 0.4887, 0.6705, 0.9479], ["Al", 0.4837, 0.8092, 0.6483], ["O", 0.4914, 0.978, 0.6292], ["Ca", 0.1686, 0.6667, 0.6777], ["N", 0.4909, 0.8984, 0.871], ["N", 0.274, 0.1137, 0.8554], ["Al", 0.5925, 0.8076, 0.8873], ["O", 0.3374, 0.6465, 0.6315], ["Ca", 0.2694, 0.5377, 0.8861], ["Ca", 0.4556, 0.2467, 0.8229], ["N", 0.0044, 0.0021, 0.9633], ["Ca", 0.9168, 0.429, 0.9166], ["Ca", 0.5783, 0.5322, 0.7675], ["Al", 0.002, 0.3373, 0.656], ["Al", 0.6687, 0.2155, 0.6864], ["Al", 0.3335, 0.4822, 0.6553], ["O", 0.4879, 0.1678, 0.6729], ["Ca", 0.7077, 0.031, 0.7942], ["Al", 0.9996, 0.8145, 0.6557], ["O", 0.676, 0.0618, 0.6958], ["N", 0.9391, 0.6434, 0.7851], ["Al", 0.1865, 0.9626, 0.7146], ["O", 0.6535, 0.361, 0.9625], ["O", 0.7897, 0.1627, 0.8365], ["O", 0.1879, 0.4609, 0.6819], ["O", 0.9672, 0.8634, 0.9071], ["O", 0.22, 0.8168, 0.7202], ["Al", 0.5576, 0.5563, 0.7016], ["Al", 0.2892, 0.152, 0.8929], ["Al", 0.365, 0.0007, 0.7813], ["O", 0.8666, 0.1887, 0.6319], ["O", 0.9486, 0.6424, 0.6803], ["Al", 0.4744, 0.326, 0.9456]]}, "structure_after_r2scan": {"lattice_angstrom": [[9.228, 5.328, 0.0], [-9.228, 5.328, 0.0], [0.0, 0.0, 46.063]], "sites_fractional": [["Si", 0.0004, 0.4979, 0.5948], ["Si", 0.1677, 0.8319, 0.5981], ["Si", 0.0033, 0.9994, 0.5962], ["Si", 0.166, 0.3337, 0.5943], ["Si", 0.3313, 0.6611, 0.5945], ["Si", 0.3343, 0.1627, 0.5936], ["Si", 0.4955, 0.4956, 0.593], ["Si", 0.6644, 0.8278, 0.5972], ["Si", 0.5002, 0.9958, 0.594], ["Si", 0.6674, 0.3349, 0.5941], ["Si", 0.8366, 0.667, 0.5947], ["Si", 0.8388, 0.1686, 0.5964], ["C", 0.1669, 0.6654, 0.5823], ["C", 0.3336, 0.9968, 0.5812], ["C", 0.1675, 0.1666, 0.5819], ["C", 0.3314, 0.4977, 0.5802], ["C", 0.4997, 0.829, 0.5814], ["C", 0.4995, 0.3308, 0.5804], ["C", 0.6659, 0.6635, 0.5817], ["C", 0.8337, 0.9978, 0.5833], ["C", 0.669, 0.1663, 0.5826], ["C", 0.8351, 0.4991, 0.5809], ["C", 0.0029, 0.8344, 0.5817], ["C", 0.0008, 0.3328, 0.5809], ["Si", 0.1666, 0.6668, 0.5409], ["Si", 0.3326, 0.9987, 0.5404], ["Si", 0.1664, 0.1664, 0.5405], ["Si", 0.3327, 0.4997, 0.5397], ["Si", 0.5, 0.8322, 0.5405], ["Si", 0.5, 0.3328, 0.5398], ["Si", 0.6667, 0.6666, 0.5406], ["Si", 0.8332, 0.9992, 0.5413], ["Si", 0.6674, 0.1667, 0.5408], ["Si", 0.8338, 0.4999, 0.5402], ["Si", 0.0009, 0.8338, 0.5409], ["Si", 1.0, 0.3332, 0.5402], ["C", 0.1667, 0.5, 0.5267], ["C", 0.3333, 0.8333, 0.5267], ["C", 0.1667, 1.0, 0.5267], ["C", 0.3333, 0.3333, 0.5267], ["C", 0.5, 0.6667, 0.5267], ["C", 0.5, 0.1667, 0.5267], ["C", 0.6667, 0.5, 0.5267], ["C", 0.8333, 0.8333, 0.5267], ["C", 0.6667, 1.0, 0.5267], ["C", 0.8333, 0.3333, 0.5267], ["C", 0.0, 0.6667, 0.5267], ["C", 0.0, 0.1667, 0.5267], ["Si", 0.1667, 0.5, 0.4856], ["Si", 0.3333, 0.8333, 0.4856], ["Si", 0.1667, 1.0, 0.4856], ["Si", 0.3333, 0.3333, 0.4856], ["Si", 0.5, 0.6667, 0.4856], ["Si", 0.5, 0.1667, 0.4856], ["Si", 0.6667, 0.5, 0.4856], ["Si", 0.8333, 0.8333, 0.4856], ["Si", 0.6667, 1.0, 0.4856], ["Si", 0.8333, 0.3333, 0.4856], ["Si", 0.0, 0.6667, 0.4856], ["Si", 0.0, 0.1667, 0.4856], ["C", 0.1667, 0.6667, 0.4719], ["C", 0.3333, 0.0, 0.4719], ["C", 0.1667, 0.1667, 0.4719], ["C", 0.3333, 0.5, 0.4719], ["C", 0.5, 0.8333, 0.4719], ["C", 0.5, 0.3333, 0.4719], ["C", 0.6667, 0.6667, 0.4719], ["C", 0.8333, 0.0, 0.4719], ["C", 0.6667, 0.1667, 0.4719], ["C", 0.8333, 0.5, 0.4719], ["C", 0.0, 0.8333, 0.4719], ["C", 0.0, 0.3333, 0.4719], ["Si", 0.1667, 0.6667, 0.4309], ["Si", 0.3333, 0.0, 0.4309], ["Si", 0.1667, 0.1667, 0.4309], ["Si", 0.3333, 0.5, 0.4309], ["Si", 0.5, 0.8333, 0.4309], ["Si", 0.5, 0.3333, 0.4309], ["Si", 0.6667, 0.6667, 0.4309], ["Si", 0.8333, 0.0, 0.4309], ["Si", 0.6667, 0.1667, 0.4309], ["Si", 0.8333, 0.5, 0.4309], ["Si", 0.0, 0.8333, 0.4309], ["Si", 0.0, 0.3333, 0.4309], ["C", 1.0, 0.5, 0.4174], ["C", 0.1667, 0.8333, 0.4174], ["C", 0.0, 0.0, 0.4174], ["C", 0.1667, 0.3333, 0.4174], ["C", 0.3333, 0.6667, 0.4174], ["C", 0.3333, 0.1667, 0.4174], ["C", 0.5, 0.5, 0.4174], ["C", 0.6667, 0.8333, 0.4174], ["C", 0.5, 1.0, 0.4174], ["C", 0.6667, 0.3333, 0.4174], ["C", 0.8333, 0.6667, 0.4174], ["C", 0.8333, 0.1667, 0.4174], ["Si", 1.0, 0.5, 0.3763], ["Si", 0.1667, 0.8333, 0.3763], ["Si", 0.0, 0.0, 0.3763], ["Si", 0.1667, 0.3333, 0.3763], ["Si", 0.3333, 0.6667, 0.3763], ["Si", 0.3333, 0.1667, 0.3763], ["Si", 0.5, 0.5, 0.3763], ["Si", 0.6667, 0.8333, 0.3763], ["Si", 0.5, 1.0, 0.3763], ["Si", 0.6667, 0.3333, 0.3763], ["Si", 0.8333, 0.6667, 0.3763], ["Si", 0.8333, 0.1667, 0.3763], ["C", 0.1667, 0.6667, 0.3626], ["C", 0.3333, 0.0, 0.3626], ["C", 0.1667, 0.1667, 0.3626], ["C", 0.3333, 0.5, 0.3626], ["C", 0.5, 0.8333, 0.3626], ["C", 0.5, 0.3333, 0.3626], ["C", 0.6667, 0.6667, 0.3626], ["C", 0.8333, 0.0, 0.3626], ["C", 0.6667, 0.1667, 0.3626], ["C", 0.8333, 0.5, 0.3626], ["C", 0.0, 0.8333, 0.3626], ["C", 0.0, 0.3333, 0.3626], ["H", 0.1667, 0.6667, 0.3394], ["H", 0.3333, 0.0, 0.3394], ["H", 0.1667, 0.1667, 0.3394], ["H", 0.3333, 0.5, 0.3394], ["H", 0.5, 0.8333, 0.3394], ["H", 0.5, 0.3333, 0.3394], ["H", 0.6667, 0.6667, 0.3394], ["H", 0.8333, 0.0, 0.3394], ["H", 0.6667, 0.1667, 0.3394], ["H", 0.8333, 0.5, 0.3394], ["H", 0.0, 0.8333, 0.3394], ["H", 0.0, 0.3333, 0.3394], ["Si", 0.0008, 0.5043, 0.999], ["Si", 0.1637, 0.8325, 0.9993], ["Si", 0.0005, 0.0008, 0.9993], ["Si", 0.1685, 0.3349, 0.9993], ["Si", 0.3323, 0.6674, 0.9993], ["Si", 0.3298, 0.1675, 0.0004], ["Si", 0.5041, 0.5029, 0.9983], ["Si", 0.6606, 0.831, 0.9989], ["Si", 0.495, 0.9982, 0.9986], ["Si", 0.6644, 0.3391, 0.9987], ["Si", 0.8368, 0.6742, 0.0015], ["Si", 0.8328, 0.167, 0.0065], ["C", 0.1652, 0.6674, 0.0137], ["C", 0.3307, 0.0004, 0.0135], ["C", 0.1648, 0.1682, 0.0143], ["C", 0.3355, 0.5008, 0.0129], ["C", 0.499, 0.836, 0.0137], ["C", 0.499, 0.3342, 0.0134], ["C", 0.6677, 0.6686, 0.0138], ["C", 0.8306, 0.9988, 0.0128], ["C", 0.6653, 0.1697, 0.0115], ["C", 0.8326, 0.5019, 0.0126], ["C", 0.001, 0.836, 0.0144], ["C", 0.0002, 0.3362, 0.0128], ["Si", 0.1666, 0.6673, 0.0543], ["Si", 0.332, 0.999, 0.0543], ["Si", 0.1668, 0.1668, 0.0546], ["Si", 0.3345, 0.4999, 0.054], ["Si", 0.4991, 0.8334, 0.0542], ["Si", 0.4996, 0.3341, 0.0544], ["Si", 0.6659, 0.6664, 0.0545], ["Si", 0.8327, 0.999, 0.0549], ["Si", 0.6656, 0.167, 0.0547], ["Si", 0.8331, 0.5005, 0.0542], ["Si", 0.0009, 0.834, 0.0548], ["Si", 0.0008, 0.3344, 0.055], ["C", 0.1667, 0.5, 0.0682], ["C", 0.3333, 0.8333, 0.0682], ["C", 0.1667, 1.0, 0.0682], ["C", 0.3333, 0.3333, 0.0682], ["C", 0.5, 0.6667, 0.0682], ["C", 0.5, 0.1667, 0.0682], ["C", 0.6667, 0.5, 0.0682], ["C", 0.8333, 0.8333, 0.0682], ["C", 0.6667, 1.0, 0.0682], ["C", 0.8333, 0.3333, 0.0682], ["C", 0.0, 0.6667, 0.0682], ["C", 0.0, 0.1667, 0.0682], ["Si", 0.1667, 0.5, 0.1093], ["Si", 0.3333, 0.8333, 0.1093], ["Si", 0.1667, 1.0, 0.1093], ["Si", 0.3333, 0.3333, 0.1093], ["Si", 0.5, 0.6667, 0.1093], ["Si", 0.5, 0.1667, 0.1093], ["Si", 0.6667, 0.5, 0.1093], ["Si", 0.8333, 0.8333, 0.1093], ["Si", 0.6667, 1.0, 0.1093], ["Si", 0.8333, 0.3333, 0.1093], ["Si", 0.0, 0.6667, 0.1093], ["Si", 0.0, 0.1667, 0.1093], ["C", 0.1667, 0.6667, 0.123], ["C", 0.3333, 0.0, 0.123], ["C", 0.1667, 0.1667, 0.123], ["C", 0.3333, 0.5, 0.123], ["C", 0.5, 0.8333, 0.123], ["C", 0.5, 0.3333, 0.123], ["C", 0.6667, 0.6667, 0.123], ["C", 0.8333, 0.0, 0.123], ["C", 0.6667, 0.1667, 0.123], ["C", 0.8333, 0.5, 0.123], ["C", 0.0, 0.8333, 0.123], ["C", 0.0, 0.3333, 0.123], ["Si", 0.1667, 0.6667, 0.164], ["Si", 0.3333, 0.0, 0.164], ["Si", 0.1667, 0.1667, 0.164], ["Si", 0.3333, 0.5, 0.164], ["Si", 0.5, 0.8333, 0.164], ["Si", 0.5, 0.3333, 0.164], ["Si", 0.6667, 0.6667, 0.164], ["Si", 0.8333, 0.0, 0.164], ["Si", 0.6667, 0.1667, 0.164], ["Si", 0.8333, 0.5, 0.164], ["Si", 0.0, 0.8333, 0.164], ["Si", 0.0, 0.3333, 0.164], ["C", 1.0, 0.5, 0.1775], ["C", 0.1667, 0.8333, 0.1775], ["C", 0.0, 0.0, 0.1775], ["C", 0.1667, 0.3333, 0.1775], ["C", 0.3333, 0.6667, 0.1775], ["C", 0.3333, 0.1667, 0.1775], ["C", 0.5, 0.5, 0.1775], ["C", 0.6667, 0.8333, 0.1775], ["C", 0.5, 1.0, 0.1775], ["C", 0.6667, 0.3333, 0.1775], ["C", 0.8333, 0.6667, 0.1775], ["C", 0.8333, 0.1667, 0.1775], ["Si", 1.0, 0.5, 0.2186], ["Si", 0.1667, 0.8333, 0.2186], ["Si", 0.0, 0.0, 0.2186], ["Si", 0.1667, 0.3333, 0.2186], ["Si", 0.3333, 0.6667, 0.2186], ["Si", 0.3333, 0.1667, 0.2186], ["Si", 0.5, 0.5, 0.2186], ["Si", 0.6667, 0.8333, 0.2186], ["Si", 0.5, 1.0, 0.2186], ["Si", 0.6667, 0.3333, 0.2186], ["Si", 0.8333, 0.6667, 0.2186], ["Si", 0.8333, 0.1667, 0.2186], ["C", 0.1667, 0.6667, 0.2323], ["C", 0.3333, 0.0, 0.2323], ["C", 0.1667, 0.1667, 0.2323], ["C", 0.3333, 0.5, 0.2323], ["C", 0.5, 0.8333, 0.2323], ["C", 0.5, 0.3333, 0.2323], ["C", 0.6667, 0.6667, 0.2323], ["C", 0.8333, 0.0, 0.2323], ["C", 0.6667, 0.1667, 0.2323], ["C", 0.8333, 0.5, 0.2323], ["C", 0.0, 0.8333, 0.2323], ["C", 0.0, 0.3333, 0.2323], ["H", 0.1667, 0.6667, 0.2556], ["H", 0.3333, 0.0, 0.2556], ["H", 0.1667, 0.1667, 0.2556], ["H", 0.3333, 0.5, 0.2556], ["H", 0.5, 0.8333, 0.2556], ["H", 0.5, 0.3333, 0.2556], ["H", 0.6667, 0.6667, 0.2556], ["H", 0.8333, 0.0, 0.2556], ["H", 0.6667, 0.1667, 0.2556], ["H", 0.8333, 0.5, 0.2556], ["H", 0.0, 0.8333, 0.2556], ["H", 0.0, 0.3333, 0.2556], ["O", 0.8441, 0.8183, 0.6775], ["Ca", 0.8927, 0.2121, 0.7228], ["Al", 0.9978, 0.8444, 0.944], ["Al", 0.6287, 0.2424, 0.7536], ["Al", 0.2086, 0.3162, 0.7052], ["O", 0.3906, 0.858, 0.6743], ["Al", 0.8368, 0.4994, 0.6505], ["O", 0.4185, 0.4177, 0.7233], ["N", 0.0155, 0.8774, 0.7354], ["O", 0.4827, 0.0098, 0.9639], ["O", 0.1472, 0.6346, 0.9098], ["N", 0.1238, 0.2251, 0.7448], ["Al", 0.9872, 0.0206, 0.7538], ["Al", 0.4955, 0.3368, 0.6497], ["O", 0.6749, 0.6509, 0.8076], ["N", 0.764, 0.5255, 0.9094], ["Ca", 0.225, 0.8566, 0.8761], ["N", 0.0149, 0.8463, 0.8294], ["Al", 0.702, 0.6783, 0.6528], ["N", 0.7309, 0.2466, 0.89], ["Al", 0.1761, 0.6656, 0.947], ["O", 0.4685, 0.641, 0.6775], ["O", 0.4665, 0.3007, 0.9069], ["O", 0.3011, 0.0113, 0.912], ["Al", 0.3284, 0.9992, 0.948], ["O", 0.8037, 0.2869, 0.7666], ["Al", 0.3527, 0.985, 0.6523], ["O", 0.8417, 0.9868, 0.7283], ["O", 0.4687, 0.4734, 0.6286], ["O", 0.6724, 0.6807, 0.7266], ["Al", 0.8657, 0.7692, 0.8007], ["N", 0.0289, 0.4077, 0.8533], ["Al", 0.9854, 0.2201, 0.8409], ["Al", 0.1498, 0.1656, 0.9487], ["N", 0.3244, 0.1675, 0.9623], ["O", 0.1647, 0.3446, 0.6307], ["O", 0.2245, 0.728, 0.8318], ["O", 0.5282, 0.3035, 0.7724], ["Al", 0.1592, 0.3325, 0.7818], ["O", 0.664, 0.3556, 0.6298], ["O", 0.142, 0.1624, 0.9107], ["Al", 0.0712, 0.7422, 0.7496], ["O", 0.0367, 0.1886, 0.6795], ["N", 0.1007, 0.4651, 0.7886], ["O", 0.4609, 0.0218, 0.8141], ["N", 0.6484, 0.8087, 0.6346], ["Al", 0.434, 0.8649, 0.8324], ["Al", 0.1126, 0.0511, 0.8343], ["O", 0.5333, 0.8111, 0.8101], ["N", 0.6519, 0.3238, 0.7175], ["O", 0.0108, 0.5142, 0.9636], ["O", 0.4782, 0.6657, 0.9106], ["O", 0.0212, 0.0087, 0.6326], ["O", 0.989, 0.4856, 0.631], ["N", 0.3294, 0.663, 0.963], ["O", 0.1589, 0.9873, 0.6774], ["O", 0.522, 0.0477, 0.7573], ["Al", 0.8207, 0.3279, 0.8541], ["O", 0.3454, 0.5561, 0.8369], ["N", 0.8568, 0.3582, 0.678], ["O", 0.8513, 0.6883, 0.965], ["O", 0.3428, 0.1636, 0.6298], ["Al", 0.9495, 0.0134, 0.8957], ["N", 0.5244, 0.5098, 0.9596], ["O", 0.9735, 0.5475, 0.7346], ["O", 0.8774, 0.9294, 0.7844], ["Ca", 0.82, 0.6829, 0.8687], ["Al", 0.6789, 0.0633, 0.8785], ["Al", 0.8407, 0.8277, 0.7165], ["Ca", 0.8129, 0.0086, 0.6647], ["O", 0.2723, 0.0943, 0.7859], ["O", 0.3298, 0.1391, 0.7266], ["Al", 0.5385, 0.6668, 0.828], ["Ca", 0.4754, 0.895, 0.7198], ["Al", 0.8411, 0.4828, 0.7058], ["O", 0.3456, 0.389, 0.7824], ["N", 0.6331, 0.4981, 0.6744], ["N", 0.1736, 0.8415, 0.635], ["N", 0.1599, 0.8289, 0.9607], ["O", 0.0842, 0.1984, 0.8117], ["N", 0.8451, 0.6675, 0.6315], ["N", 0.3241, 0.3048, 0.6742], ["O", 0.1583, 0.3188, 0.9643], ["O", 0.6969, 0.4012, 0.8503], ["O", 0.6247, 0.6993, 0.8615], ["Al", 0.3306, 0.2399, 0.7611], ["O", 0.2194, 0.8247, 0.7772], ["Al", 0.1724, 0.532, 0.8251], ["Al", 0.4616, 0.2833, 0.7037], ["O", 0.0004, 0.0839, 0.86], ["Al", 0.7145, 0.5492, 0.9443], ["Al", 0.1026, 0.7612, 0.8087], ["O", 0.6443, 0.8116, 0.9645], ["Al", 0.1616, 0.1414, 0.6578], ["N", 0.7634, 0.9713, 0.8971], ["Al", 0.6459, 0.3595, 0.8893], ["Al", 0.9473, 0.4745, 0.773], ["Al", 0.4897, 0.6685, 0.9474], ["Al", 0.4793, 0.794, 0.6506], ["O", 0.4912, 0.9768, 0.6294], ["Ca", 0.1683, 0.6647, 0.6802], ["N", 0.4956, 0.8952, 0.87], ["N", 0.2796, 0.1122, 0.8551], ["Al", 0.5959, 0.8058, 0.8869], ["O", 0.334, 0.6435, 0.631], ["Ca", 0.2738, 0.5472, 0.8845], ["Ca", 0.464, 0.246, 0.8232], ["N", 0.0057, 0.998, 0.963], ["Ca", 0.92, 0.4255, 0.9168], ["Ca", 0.5756, 0.533, 0.7668], ["Al", 0.0013, 0.335, 0.6558], ["Al", 0.6664, 0.215, 0.6862], ["Al", 0.3249, 0.4782, 0.6546], ["O", 0.4863, 0.1691, 0.6728], ["Ca", 0.708, 0.0271, 0.7942], ["Al", 0.0037, 0.8151, 0.6556], ["O", 0.6743, 0.0616, 0.6952], ["N", 0.9418, 0.6452, 0.7845], ["Al", 0.1868, 0.9656, 0.7147], ["O", 0.6544, 0.359, 0.9626], ["O", 0.7892, 0.1543, 0.8386], ["O", 0.1787, 0.4547, 0.6815], ["O", 0.9715, 0.8605, 0.9067], ["O", 0.2211, 0.8208, 0.7206], ["Al", 0.5481, 0.564, 0.701], ["Al", 0.293, 0.1519, 0.8926], ["Al", 0.369, 0.0, 0.7812], ["O", 0.8648, 0.1864, 0.6316], ["O", 0.9474, 0.6393, 0.6799], ["Al", 0.4761, 0.3236, 0.9453]]}, "definitions": "The barrier for holes is the channel's valence edge less the insulator's, and that for electrons is the insulator's conduction edge less the channel's. By our own rule, the glass's valence edge passes over one filled level for every 20 anions, which in oxides usually puts it 0.2 to 0.7 eV under the highest, and with nitrogen can put it further. Its conduction edge passes over up to as many empty levels that are spread over fewer than ten atoms.", "run_times": ["r²SCAN and HSE06 on the channel's crystal (8 atoms): 8 s on 16 vCPUs (Intel Xeon).", "melt, quench and vibrations of the glass with PET-MAD, 6 runs (122 atoms): 1,854 to 3,709 s each on 4 vCPUs (AMD EPYC).", "r²SCAN relaxation of the glass in the DFT code, 6 runs (122 atoms): 168 to 503 s each on 16 vCPUs (AMD EPYC, Intel Xeon).", "levels of the glass in the DFT code, once with HSE06 and twice with dielectric-dependent PBE0, 6 runs (122 atoms): 201 to 718 s each on 16 vCPUs (Intel Xeon).", "melt and quench of the insulator on the channel with PET-MAD, 10 runs (298 atoms): 1,309 to 1,564 s each on 16 vCPUs (AMD EPYC).", "r²SCAN relaxation of the stack in the DFT code, 10 runs (394 atoms): 174 to 1,010 s each on 16 vCPUs (AMD EPYC, Intel Xeon)."]}